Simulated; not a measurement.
{"formula": "C7H8MnN4O3", "space_group": "P-1", "property": "magnetic ordering temperature, exchange couplings and magnons", "method": {"name": "r²SCAN+rVV10 fit to collinear orders' energies, with a classical Monte Carlo", "program": "The DFT code and UppASD 6.0.2", "known_error": "On insulators in our tests, it came within a quarter of the measured ordering temperature for 8 of 17, and was mostly too high."}, "notes": ["These values belong to the calculated collinear order, which may well not be the real one, and another order would have others.", "The couplings are from the energies of collinear orders, with the relaxed crystal held. 22 runs were made, in cells of up to 92 atoms. The k-meshes have 12 to 24 points.", "The model leaves out anisotropy, which can hold a collinear order against a small gain.", "The Curie–Weiss temperature is much rougher than an ordering temperature, and can have the wrong sign where couplings compete.", "A coupling's neighbours are the number of such pairs that an atom of its first site has, on average.", "With the same couplings, quantum spins S would have mean-field and Curie–Weiss temperatures (S + 1)/S times as large as these classical ones.", "For Cr, Mn, Fe and Ni, r²SCAN's couplings are about 1.2 to 2.2 times too strong (judging by Alaei et al., arXiv:2504.15764). Classical spins order too low, which partly hides that in the temperature.", "An element's sites are numbered as they come in the structure.", "The remaining notes are on the crystal's structure and ground state.", "r²SCAN makes azides too stable beside N₂. So an azide can seem stable though the real one would release energy by giving off N₂.", "Without a U, the gap in r²SCAN+rVV10 of a compound with moments on an open d shell can be several times too narrow.", "r²SCAN+rVV10 can choose the wrong magnetic order, or give one to a crystal that really has none."], "caution": "Some of these results are doubtful; see the notes after them.", "values": {"curie_temperature_K": null, "mean_field_temperature_K": null, "curie_weiss_temperature_K": -46, "model_keeps_the_order": false, "magnon_bandwidth_meV": null, "mean_spins_with_what_they_induce_μB": {"Mn1": 5.0, "Mn2": 5.0}, "chief_couplings": [{"pair": "Mn1–Mn2", "distance_Å": 3.79, "neighbours": 2, "spins": "opposed", "J_meV": -4.9}, {"pair": "Mn1–Mn2", "distance_Å": 6.29, "neighbours": 2, "spins": "opposed", "J_meV": -0.34}, {"pair": "Mn2–Mn2", "distance_Å": 7.43, "neighbours": 2, "spins": "parallel", "J_meV": -0.76}, {"pair": "Mn1–Mn1", "distance_Å": 9.39, "neighbours": 2, "spins": "parallel", "J_meV": -0.61}]}, "structure": {"cell": {"a": 7.264, "b": 7.43, "c": 9.395, "alpha": 82.42, "beta": 72.81, "gamma": 62.15}, "sites": [["Mn", "1a", 0, 0, 0], ["Mn", "1e", 0.5, 0.5, 0], ["C", "2i", 0.0982, 0.7349, 0.5462], ["C", "2i", 0.1114, 0.688, 0.4051], ["C", "2i", 0.2094, 0.647, 0.7817], ["C", "2i", 0.216, 0.5863, 0.6357], ["C", "2i", 0.2451, 0.4895, 0.3496], ["C", "2i", 0.3472, 0.3879, 0.5802], ["C", "2i", 0.3625, 0.3396, 0.4384], ["O", "2i", 0.1336, 0.8353, 0.8052], ["O", "2i", 0.1508, 0.2067, 0.8848], ["O", "2i", 0.2809, 0.5105, 0.8771], ["N", "2i", 0.2636, 0.4433, 0.2033], ["N", "2i", 0.3039, 0.818, 0.0636], ["N", "2i", 0.3497, 0.9087, 0.1312], ["N", "2i", 0.3909, 0.9998, 0.1972], ["H", "2i", -0.0062, 0.8878, 0.5902], ["H", "2i", 0.0164, 0.8034, 0.3376], ["H", "2i", 0.1256, 0.5394, 0.1737], ["H", "2i", 0.1736, 0.3203, 0.9044], ["H", "2i", 0.2966, 0.1122, 0.8312], ["H", "2i", 0.2943, 0.2956, 0.1947], ["H", "2i", 0.4453, 0.2725, 0.6456], ["H", "2i", 0.4675, 0.186, 0.3951]], "relaxed_in": "r²SCAN+rVV10", "starting_structure": "a measured one from the Crystallography Open Database"}, "ground_state": {"method": "r²SCAN+rVV10", "program": "dft", "energy_above_hull_meV_per_atom": 212, "magnetic_order": "ferrimagnetic"}, "notes_on_the_results": {"notes": ["They are fitted to E = −Σ J e·e over pairs of unit vectors, so a positive J favours parallel spins. There are 8 couplings, out to 9.4 Å, which take in those of longer bonds. Of the couplings, 4 are too small to tell from none, and taken as none. The fit has no separate term for one bond within that reach. The fit misses the energies by 0.34 meV per spin, where those energies span 11 meV per spin. So large a misfit could hide weak couplings that matter, so the results are rough.", "All of one atom's couplings add up to: Mn1 +9.27, Mn2 +8.96 meV. In such a sum each counts as positive where it favours this order. In the model, parallel spins lie 10 meV per spin above this order, with the structure held.", "Cooled in UppASD, the model ends in another collinear order, 0.69 meV per spin below this order. That gain is 13.1% of the cooled state's energy. In that state the Mn1–Mn2 pairs at 6.29 Å that are opposed in this order have a mean cosine of +1.00, and the Mn2–Mn2 pairs at 7.43 Å that are parallel in this order have a mean cosine of −1.00.", "In a classical Monte Carlo (UppASD) the cooled state orders at 12 K, against 41 K in mean field. Since that state isn't the collinear order that was calculated, neither of its temperatures is given as a value. In one direction the order has next to no stiffness, so the Monte Carlo's figure depends much on the shape of the sample that was simulated, and isn't given as a value.", "The remaining notes are on the crystal's structure and ground state.", "Its volume ends 6% smaller than in the measured structure from which it began. The calculation leaves out thermal and zero-point expansion."]}, "run_times": {"this_property": ["r²SCAN+rVV10 single point, 22 runs (spin-polarised): from 12 s (46 atoms, 24 k-points) to 34 s (92 atoms, 12 k-points) on 16 vCPUs (AMD EPYC), summing to 8.6 min.", "UppASD, classical Heisenberg Monte Carlo temperature scan with the model's ground state (2 spins and 6 couplings per cell, supercells of some thousands of spins): 34 s on 16 vCPUs (AMD EPYC).", "Together these used 2.4 vCPU-hours."]}}